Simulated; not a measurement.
{"formula": "PbTiO3", "space_group": "C2/c", "property": "orbital make-up of the electronic states", "method": {"name": "r²SCAN, with Löwdin's projections of the states", "program": "our DFT code", "known_error": "In our tests on 61 crystals, our DFT code and VASP agreed within 0.05 eV on a centre and 1 point on a share nine times in ten, but another choice of orbitals often changes a share by 10 to 60% of itself, and typically moves a centre by 0.1 eV, or by 0.3 for an early metal's d and 0.7 for a metal's p."}, "notes": ["Our DFT code projects the states on free atoms' orbitals, made orthogonal by Löwdin's method, and our own script averages over energy, so counts and shares are approximate.", "A shell's centre is the mean energy of the middle 80% of its filled states, over all its element's atoms, and its marks are the means around their 10% and 90% points. Its count includes its share of the bonds, so a formally empty shell has one too.", "What a shell has below the lowest energy that is counted, as in the 2s bands of N, O and F, is left out, so its count can be short.", "Energies are from the valence-band top, and states are counted down to −12 eV, or −17 for Pb 6s. A shell may have gaps between its marks, so its centre is a mean and needn't be a level. Weight in a distant band can pull a mark far out, and the centre too.", "The shares of the highest filled and the lowest empty state are means over any states that are degenerate with them. Those within 0.3 eV can differ, since a flatter band nearby can outweigh that state.", "The rest of the states lies in shells that aren't named, such as most elements' outer s, or in no orbital, as between the atoms. Most metals' empty p shells aren't projected on, so their neighbours' counts and shares take in part of that weight.", "These states are calculated without spin–orbit coupling, which would split Pb 6p.", "The remaining notes are on the crystal's structure and ground state.", "In a wide-gap oxide of Ti, V, Nb, Ta, Mo or W, the gap in r²SCAN is typically 0 to 15% below the measured edge of absorption, by our tests."], "caution": "The crystal's structure or ground state is in some doubt; see the notes after the results.", "structure": {"cell": {"a": 10.282, "b": 11.968, "c": 5.163, "beta": 88.39}, "sites": [["Pb", "8f", 0.1973, 0.1523, 0.2499], ["Ti", "4e", 0, 0.4304, 0.25], ["Ti", "4e", 0, 0.6977, 0.25], ["O", "8f", 0.0962, 0.4388, 0.9158], ["O", "8f", 0.102, 0.323, 0.4198], ["O", "8f", 0.1381, 0.2159, 0.8516]], "relaxed_in": "r²SCAN", "starting_structure": "a calculated one from the Alexandria database"}, "values": {"filled_shells": {"Pb 6s": {"electrons_per_atom": 1.8, "centre_eV": -5.45, "lower_mark_eV": -7.2, "upper_mark_eV": -0.6}, "Pb 6p": {"electrons_per_atom": 1.0, "centre_eV": -2.55, "lower_mark_eV": -4.4, "upper_mark_eV": -0.6}, "Ti 3d": {"electrons_per_atom": 2.0, "centre_eV": -3.16, "lower_mark_eV": -4.7, "upper_mark_eV": -1.4}, "O 2p": {"electrons_per_atom": 4.9, "centre_eV": -2.35, "lower_mark_eV": -4.5, "upper_mark_eV": -0.7}}, "shares_within_0.3_eV_of_the_valence_band_top_percent": {"O 2p": 74, "Pb 6s": 15, "Pb 6p": 8, "Ti 3d": 2, "the rest": 2}, "shares_within_0.3_eV_of_the_conduction_band_bottom_percent": {"Ti 3d": 74, "Pb 6p": 13, "O 2p": 10, "Pb 6s": 1, "the rest": 3}, "shares_of_the_highest_filled_state_percent": {"O 2p": 80, "Pb 6s": 13, "Pb 6p": 4, "Ti 3d": 1, "the rest": 2}, "shares_of_the_lowest_empty_state_percent": {"Ti 3d": 59, "Pb 6p": 30, "O 2p": 5, "Pb 6s": 2, "the rest": 4}}, "ground_state": {"method": "r²SCAN", "program": "our DFT code", "energy_above_hull_meV_per_atom": 44, "magnetic_order": "none"}, "notes_on_the_results": {"notes": ["The remaining notes are on the crystal's structure and ground state.", "The crystal's relaxation moved far from the starting structure.", "The crystal lies 44 meV per atom above another structure of this formula, a measured one (COD 2107521) in space group P4mm."]}, "run_times": {"this_property": ["Our DFT code, r²SCAN single point with density of states (20 atoms, 80 k-points, 539-point k-mesh for the density of states): 39 s on 16 vCPUs (AMD EPYC)."]}}